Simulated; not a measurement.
{"formula": "Rh6Be5As", "space_group": "Cmmm", "property": "electric field gradients and quadrupole couplings", "method": {"name": "r²SCAN", "program": "dft", "known_error": "In our tests on 74 crystals, 83 quadrupole couplings of various elements lay typically 10% from the measured ones, and within 25% four times in five, though small ones can be far off."}, "notes": ["The gradients are for atoms at rest. Vzz is the tensor's principal value of largest size. A coupling is the size of eQVzz/h, for the isotope's tabulated quadrupole moment Q (Stone, IAEA, INDC(NDS)-0833, 2021). A site's number counts its element's sites in the structure's order."], "values": {"sites": {"Rh1": {"Vzz_1e21_V_per_m2": -3.59, "asymmetry": 0.42}, "Rh2": {"Vzz_1e21_V_per_m2": 3.73, "asymmetry": 0.09}, "Be1": {"Vzz_1e21_V_per_m2": 0.22, "asymmetry": 0.08, "isotope": "9Be", "quadrupole_coupling_size_MHz": 0.281, "highest_NQR_line_MHz": 0.141}, "Be2": {"Vzz_1e21_V_per_m2": -0.02}, "Be3": {"Vzz_1e21_V_per_m2": -0.09, "asymmetry": 0.4, "isotope": "9Be", "quadrupole_coupling_size_MHz": 0.118, "highest_NQR_line_MHz": 0.061}, "As": {"Vzz_1e21_V_per_m2": 1.64, "asymmetry": 0.16, "Vzz_axis": "along c", "isotope": "75As", "quadrupole_coupling_size_MHz": 12.3, "highest_NQR_line_MHz": 6.2}}}, "structure": {"cell": {"a": 3.979, "b": 11.955, "c": 5.623}, "sites": [["Rh", "4k", 0, 0, 0.2458], ["Rh", "8n", 0, 0.3327, 0.2465], ["Be", "2b", 0.5, 0, 0], ["Be", "4i", 0, 0.1656, 0], ["Be", "4j", 0, 0.1781, 0.5], ["As", "2c", 0.5, 0, 0.5]], "relaxed_in": "r²SCAN", "starting_structure": "a calculated one from the Alexandria database"}, "ground_state": {"method": "r²SCAN", "program": "dft", "energy_above_hull_meV_per_atom": 0, "magnetic_order": "none"}, "notes_on_the_results": {"notes": ["By Löwdin's projections, As's p orbital along the axis of Vzz holds 1.04 electrons, and the two across it 1.07 each on average. These counts move charge from anions to cations, so they compare only between sites with like neighbours, and to about 0.03 electron. In our tests an imbalance of under 0.2 electron followed the gradient poorly.", "At Rh1, Rh2, Be1, Be2 and Be3, a coarser mesh of k-points may change the gradient by up to a quarter, or by 0.04 × 10²¹ V/m² where it is small.", "At Be2 the asymmetry comes out as 0.14, and 9Be's coupling and highest NQR line as 0.022 and 0.011 MHz. Only Vzz is given as a value, and it shows only that the gradient is near zero, since in a metal so small a one may be mostly the k-mesh's noise."]}, "run_times": {"this_property": ["r²SCAN single point with electric field gradients (12 atoms, 1,440 k-points): 15 s on 16 vCPUs (Intel Xeon).", "r²SCAN single point with electric field gradients (12 atoms, 648 k-points): 20 s on 4 vCPUs (Intel Xeon).", "r²SCAN single point (12 atoms, 648 k-points): 36 s on 4 vCPUs (Intel Xeon).", "Together these used 7.7 vCPU-minutes."]}}